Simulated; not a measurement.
{"formula": "FeGa2S4", "space_group": "P-3m1", "property": "magnetic ordering temperature, exchange couplings and magnons", "method": {"name": "r²SCAN+rVV10 fit to collinear orders' energies, with a classical Monte Carlo", "program": "The DFT code and UppASD 6.0.2", "known_error": "On insulators in our tests, it came within a quarter of the measured ordering temperature for 8 of 17, and was mostly too high."}, "notes": ["These values belong to the calculated collinear order, which may well not be the real one, and another order would have others.", "The couplings are from the energies of collinear orders, with the relaxed crystal held. 14 runs were made, in cells of up to 28 atoms. The k-meshes have 32 to 144 points.", "The model leaves out anisotropy, which can hold a collinear order against a small gain.", "The Curie–Weiss temperature is much rougher than an ordering temperature, and can have the wrong sign where couplings compete.", "A coupling's neighbours are the number of such pairs that an atom of its first site has, on average.", "With the same couplings, quantum spins S would have mean-field and Curie–Weiss temperatures (S + 1)/S times as large as these classical ones.", "For Cr, Mn, Fe and Ni, r²SCAN's couplings are about 1.2 to 2.2 times too strong (judging by Alaei et al., arXiv:2504.15764). Classical spins order too low, which partly hides that in the temperature.", "The remaining notes are on the crystal's structure and ground state.", "A real form can lie above another if it is made at high pressure or temperature. DFT can also misrank two forms, as r²SCAN puts rutile above anatase, and hcp Co above bcc.", "Without a U, the gap in r²SCAN+rVV10 of a compound with moments on an open d shell can be several times too narrow.", "r²SCAN+rVV10 can choose the wrong magnetic order, or give one to a crystal that really has none."], "caution": "Some of these results are doubtful; see the notes after them.", "structure": {"cell": {"a": 3.638, "c": 12.182}, "sites": [["Fe", "1a", 0, 0, 0], ["Ga", "2d", "1/3", "2/3", 0.2864], ["S", "2d", "1/3", "2/3", 0.1059], ["S", "2d", "1/3", "2/3", 0.6305]], "relaxed_in": "r²SCAN+rVV10", "starting_structure": "a measured one from the Crystallography Open Database"}, "values": {"neel_temperature_K": null, "mean_field_temperature_K": null, "curie_weiss_temperature_K": 17, "model_keeps_the_order": false, "magnon_bandwidth_meV": null, "mean_spins_with_what_they_induce_μB": {"Fe": 4.0}, "chief_couplings": [{"pair": "Fe–Fe", "distance_Å": 3.64, "neighbours": 6, "spins": "33% opposed", "J_meV": 2.11}, {"pair": "Fe–Fe", "distance_Å": 6.3, "neighbours": 6, "spins": "67% opposed", "J_meV": 0.39}, {"pair": "Fe–Fe", "distance_Å": 7.28, "neighbours": 6, "spins": "67% opposed", "J_meV": -1.78}]}, "measured": ["The measured Weiss temperature is −160 K, from the magnetic susceptibility (quoted by Zhao et al., arXiv:1208.2914, 2012).", "A measured Weiss temperature is the intercept of a fit, and depends on the range that is fitted and on the crystal field as well as on the exchange.", "Measured: Curie-Weiss temperature -160 K (from the magnetic susceptibility)."], "ground_state": {"method": "r²SCAN+rVV10", "program": "dft", "energy_above_hull_meV_per_atom": 27, "magnetic_order": "antiferromagnetic"}, "notes_on_the_results": {"notes": ["They are fitted to E = −Σ J e·e over pairs of unit vectors, so a positive J favours parallel spins. There are 4 couplings, out to 12.2 Å, which take in those of longer bonds. Of the couplings, 1 is too small to tell from none, and taken as none. The fit misses the energies by 0.08 meV per spin, where those energies span 11 meV per spin.", "All of one atom's couplings add up to: Fe +6.99 meV. In such a sum each counts as positive where it favours this order. In the model, parallel spins lie 1.3 meV per spin above this order, with the structure held.", "Cooled in UppASD, the model ends in a spiral or canted state, 1.2 meV per spin below this order. That gain is 24.9% of the cooled state's energy. In that state the Fe–Fe pairs at 3.64 Å that are opposed in this order have a mean cosine of +0.46, and the Fe–Fe pairs at 7.28 Å that are opposed in this order have a mean cosine of −0.37.", "In a classical Monte Carlo (UppASD) the cooled state orders at 9.5 K, against 36 K in mean field. Since that state isn't the collinear order that was calculated, neither of its temperatures is given as a value. Its layers or chains are hardly coupled, or their couplings cancel, and a lone layer or chain of such spins never quite orders. So the Monte Carlo's figure is only an estimate: the temperature at which the order spreads across the finite sample that was simulated, or across one of its layers. Whether and where the real crystal orders would depend on its anisotropy and on quantum fluctuations, which are left out.", "The remaining notes are on the crystal's structure and ground state.", "The crystal lies 27 meV per atom above another structure of this formula, one from our own calculations in space group P-42m.", "In its magnetic order, a distortion shifts atoms by up to 0.07 Å, which is averaged out in the structure that is given."]}, "run_times": {"this_property": ["r²SCAN+rVV10 single point, 14 runs (spin-polarised): from 12 s (14 atoms, 144 k-points) to 50 s (28 atoms, 40 k-points) on 16 vCPUs, summing to 6.3 min.", "UppASD, classical Heisenberg Monte Carlo temperature scan with the model's ground state (4 spins and 36 couplings per cell, supercells of some thousands of spins): 69 s on 16 vCPUs (AMD EPYC).", "Together these used 2.0 vCPU-hours."]}}